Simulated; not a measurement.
{"material": "A free film of monoclinic (P2₁/c) ZrO2 with (-111) faces, 5 layers of cations thick, at its crystal's own lattice, with 1 × (O added as a peroxide) on each face of the cell", "series": ["A free film of monoclinic (P2₁/c) ZrO2 with (-111) faces, 5 layers of cations thick, at its crystal's own lattice, with both faces ended alike. What changes is the ending.", "A free film of a compound in the phase monoclinic (P2₁/c) with (-111) faces, 5 layers of cations thick, at its crystal's own lattice, with 1 × (O added as a peroxide) on each face of the cell. What changes is the compound.", "A free film of monoclinic (P2₁/c) ZrO2 with (-111) faces, 5 layers of cations thick, at its crystal's own lattice, with n × (O added as a peroxide) on each face of the cell. What changes is the number n.", "A free film of ZrO2 with faces that come from the fluorite cube's {111}, 5 layers of cations thick, at its crystal's own lattice, with 1 × (O added as a peroxide) on each face of the cell. What changes is the phase and its face."], "method": "Plane-wave PAW DFT in VASP 6.6.1, with static nuclei and a 600 eV cutoff, on a neutral periodic film of Zr20O42 with 14 Å of vacuum and a dipole correction. It was cut from the crystal's r²SCAN+rVV10 structure (indexed on a cell of 5.130, 5.234 and 5.291 Å at 90.0°, 99.1° and 90.0°), with a face of 6.760 × 7.328 Å at 63.6°. Energies are on a 1×2 k-mesh that is shifted off Γ. Levels are on a 2×2 one with Γ, which can miss a band's edge, and so are HSE06's energies, as differences from r²SCAN+rVV10's. One-shot HSE06 is HSE06's energy and levels on r²SCAN+rVV10's orbitals, without self-consistency. There is no vibrational energy, substrate or electrode. The learned potential PET-MAD, with an electrostatic term of ours, relaxed 369 arrangements of a face on 1 cut of the crystal, with the inside held, and then 42 whole films. With its steps, r²SCAN+rVV10 relaxed 2 structures, and this is the lowest that keeps the phase. The others ended +0.16 eV from it. No larger cell was searched, and no other phase unless the film fell into it. Every atom was free, with no symmetry. The other functionals' values are single points on that structure and on its crystal's. By our own marks, a film keeps its phase if at most a twentieth of its middle layers' bonds break, as few are new, and as vectors they lie within 0.42 Å of the crystal's on average. A bond that moves by over 1.2 Å counts as broken.", "known_errors": ["We have no measured energy for this sort of ending.", "The crystals' ionisation energies in HSE06, one-shot or self-consistent, against 9 from photoemission on oxides and GaN: 7% off on average (our mark is 10%), and 3 are too large in size; the changes between them are 71% off (mark 50%), and 24 of 27 go the right way. This missed our marks.", "A search with twice the effort, from another seed, found a lower form, by over 0.02 J/m², in 3 of 34 films with an ending or moved ions that keep their phase. The largest gain was 0.09 J/m², or 8% of their mean surface energy.", "The records give the forms so found, but a film with no such start may have missed as much.", "In PBEsol, Quantum ESPRESSO's energies for each area differ from VASP's by 1.1% on average, in 82 of our bare films.", "On average over the 319 of our bare ZrO2 films that had both, one-shot HSE06 differs from self-consistent HSE06 by 0.2% in the energy for each area, +0.05 eV (+0.6%) in the ionisation energy and +0.12 eV (+2.4%) in the gap."], "thickness_at_the_crystal's_density_nm": 1.58, "r²SCAN+rVV10_phase": "Of the 50 bonds that its middle has as cut, it has broken 0, and it has made 0 new. As vectors they lie 0.03 Å from the crystal's. The coordination there is 6.7. So it keeps its phase.", "energies": {"about": "The film's energy over that of its crystal and the gases, for the area of its two faces, so it's their mean. The cell takes up 1 O2, as free molecules at 0 K.", "surface_energy_J_per_m2": {"r²SCAN+rVV10": 1.411, "r²SCAN": 1.223, "PBEsol": 1.103, "LDA": 1.203, "one-shot HSE06": 1.159, "spread_as_percent_of_the_main_value": 22}, "the_compound's_usual_phase": "monoclinic (P2₁/c)", "the_film's_energy_over_that_phase's_crystal_and_the_gases_meV_per_cation": {"r²SCAN+rVV10": 390.9, "r²SCAN": 338.8, "PBEsol": 305.6, "LDA": 333.3, "one-shot HSE06": 321.0}, "coverage": "2.25 × (O added as a peroxide) per nm²", "energy_of_the_change_from_the_bare_film_eV": {"for": "each (O added as a peroxide)", "r²SCAN+rVV10": 0.135, "r²SCAN": 0.23, "PBEsol": 0.059, "LDA": -0.25, "one-shot HSE06": 0.32, "methods_agree_on_the_sign": "no"}}, "r²SCAN+rVV10_stress": {"about": "The film's stress beyond its crystal's, as the mean of its two faces. It's positive where a face would shrink, and x is along the cell's first axis.", "surface_stress_N_per_m": {"xx": 2.11, "yy": 0.61, "xy": 0.95}}, "levels_eV": {"the_top's_vacuum_over_the_bottom's": {"r²SCAN+rVV10": 0.0, "r²SCAN": 0.0, "PBEsol": 0.0, "LDA": 0.0}, "about_the_edges": "Against the vacuum beside each face. The film's own edges are its last filled and first empty levels, wherever in the film they lie. The crystal's edges are those of the bulk, placed by the mean potential at the middle layers' cations, so they leave out surface states and confinement.", "the_film's_own_edges": {"r²SCAN+rVV10": {"top": {"ionisation_energy": 7.3, "electron_affinity": 3.16}, "bottom": {"ionisation_energy": 7.3, "electron_affinity": 3.15}, "gap": 4.14}, "one-shot HSE06": {"top": {"ionisation_energy": 8.05, "electron_affinity": 2.72}, "bottom": {"ionisation_energy": 8.05, "electron_affinity": 2.71}, "gap": 5.34}}, "the_crystal's_edges": {"r²SCAN+rVV10": {"top": {"ionisation_energy": 7.37, "electron_affinity": 3.23}, "bottom": {"ionisation_energy": 7.37, "electron_affinity": 3.22}, "gap": 4.15}, "one-shot HSE06": {"top": {"ionisation_energy": 8.1, "electron_affinity": 2.79}, "bottom": {"ionisation_energy": 8.1, "electron_affinity": 2.79}, "gap": 5.31}}, "change_in_the_crystal's_ionisation_energy_from_the_bare_film_as_the_faces'_mean": {"r²SCAN+rVV10": 0.21, "one-shot HSE06": 0.21, "methods_agree_on_the_sign": "yes"}, "a_triplet's_energy_over_this_state_in_r²SCAN+rVV10": "about 3.7. "}, "r²SCAN+rVV10_structure": {"about": "Coordinations are Hoppe's effective ones, with their weighted bond lengths. An anion's charge is Bader's, with its hydrogens'. A face's anions are those down to 1.2 Å under its outer layer of cations.", "space_group_within_0.05_A": "P-1", "its_cut_leaves_two_like_faces": true, "the_crystal": {"coordination": 6.7, "bond_A": 2.143, "bader_charge_e": 2.68, "anions": ["4 O on 3 cations at 2.10 Å, -1.31 e", "4 O on 4 cations at 2.21 Å, -1.36 e"]}, "layers_of_cations_from_the_top": {"coordination": [6.2, 6.8, 6.7, 6.8, 6.2], "bond_A": [2.128, 2.144, 2.142, 2.144, 2.128], "bader_charge_e": [2.64, 2.68, 2.67, 2.68, 2.64]}, "spacings_between_them_A": [3.187, 3.168, 3.169, 3.189], "their_changes_from_the_crystal's_percent": [0.9, 0.2, 0.3, 0.9], "each_face's_anions_and_any_foreign_ones_inside": {"top": ["1 O on 2 cations at 1.98 Å, -1.20 e", "3 O on 3 cations at 2.11 Å, -1.32 e", "2 O on 4 cations at 2.22 Å, -1.36 e", "1 O of a peroxide on 2 cations at 2.25 Å, -0.62 e", "1 O of a peroxide on 3 cations at 2.25 Å, -0.79 e"], "bottom": ["1 O on 2 cations at 1.98 Å, -1.20 e", "3 O on 3 cations at 2.11 Å, -1.32 e", "2 O on 4 cations at 2.22 Å, -1.36 e", "1 O of a peroxide on 2 cations at 2.25 Å, -0.62 e", "1 O of a peroxide on 3 cations at 2.25 Å, -0.79 e"]}, "cell_A": [[6.76, 0.0, 0.0], [3.255, 6.566, 0.0], [0.0, 0.0, 29.7]], "fractional_positions": {"O": "0.5202 0.9388 0.7646; 0.7702 0.2315 0.7554; 0.1519 0.3589 0.7399; 0.7133 0.8761 0.7345; 0.3900 0.5348 0.7225; 0.1176 0.8986 0.7149; 0.7931 0.5492 0.6904; 0.3547 0.0667 0.6818; 0.7024 0.1938 0.6716; 0.0948 0.6040 0.6486; 0.4478 0.7220 0.6366; 0.0034 0.2461 0.6299; 0.6922 0.8910 0.6139; 0.4129 0.2701 0.5987; 0.0970 0.9156 0.5843; 0.6548 0.4414 0.5774; 0.0152 0.5611 0.5651; 0.3974 0.9647 0.5421; 0.7539 0.0905 0.5292; 0.3137 0.6127 0.5223; 0.9957 0.2613 0.5072; 0.7191 0.6348 0.4929; 0.4010 0.2834 0.4778; 0.9608 0.8057 0.4709; 0.3174 0.9312 0.4580; 0.6992 0.3356 0.4350; 0.0596 0.4551 0.4227; 0.6175 0.9808 0.4158; 0.3015 0.6263 0.4012; 0.0223 0.0056 0.3864; 0.7108 0.6505 0.3702; 0.2664 0.1748 0.3634; 0.6200 0.2919 0.3515; 0.0107 0.7045 0.3284; 0.3592 0.8308 0.3182; 0.9208 0.3481 0.3097; 0.5959 0.9990 0.2848; 0.3237 0.3632 0.2777; 0.0005 0.0216 0.2654; 0.5620 0.5385 0.2601; 0.9439 0.6657 0.2446; 0.1938 0.9587 0.2354", "Zr": "0.5116 0.2148 0.7270; 0.0493 0.6455 0.7141; 0.4674 0.7706 0.7079; 0.9766 0.2148 0.7070; 0.8106 0.5795 0.6182; 0.3301 0.0357 0.6103; 0.7697 0.1302 0.6044; 0.2980 0.5799 0.5939; 0.1158 0.9507 0.5113; 0.6412 0.3958 0.5026; 0.0737 0.5003 0.4975; 0.5988 0.9455 0.4888; 0.4166 0.3166 0.4061; 0.9446 0.7662 0.3957; 0.3841 0.8610 0.3897; 0.9037 0.3170 0.3818; 0.7372 0.6829 0.2930; 0.2463 0.1271 0.2921; 0.6645 0.2519 0.2860; 0.2021 0.6831 0.2730"}}, "run_times": ["a crystal's r²SCAN+rVV10 relaxation in VASP, with steps from PET-MAD (12 atoms): 274 s on 16 vCPUs (AMD EPYC).", "a search of the faces with the learned potential PET-MAD, 5 runs (60 to 62 atoms): 151 to 247 s each on 16 vCPUs (AMD EPYC, Intel Xeon).", "a film's r²SCAN+rVV10 relaxation in VASP, with steps from PET-MAD, 3 runs (60 to 62 atoms): 561 to 696 s each on 16 vCPUs (AMD EPYC, Intel Xeon).", "relaxations with the learned potential PET-MAD, 2 runs (60 to 62 atoms): 44 to 57 s each on 8 vCPUs (AMD EPYC, Intel Xeon).", "a film's single points in VASP, in r²SCAN+rVV10, r²SCAN, PBEsol and the LDA, with Bader's charges by critic2, 2 runs (60 to 62 atoms): 1,135 to 1,194 s each on 16 vCPUs (AMD EPYC, Intel Xeon).", "a film's r²SCAN+rVV10 single point in VASP, as a triplet (62 atoms): 1,909 s on 16 vCPUs (Intel Xeon).", "a film's one-shot HSE06 single point in VASP, after one in r²SCAN+rVV10, 2 runs (60 to 62 atoms): 1,290 to 1,426 s each on 16 vCPUs (AMD EPYC).", "a crystal's single points in VASP, in r²SCAN+rVV10, r²SCAN, PBEsol and the LDA, with Bader's charges by critic2 (12 atoms): 253 s on 8 vCPUs (AMD EPYC).", "a crystal's one-shot HSE06 single point in VASP, after one in r²SCAN+rVV10, 2 runs (12 atoms): 197 to 276 s each on 8 vCPUs (AMD EPYC).", "a crystal's single points in VASP, in r²SCAN+rVV10, r²SCAN, PBEsol and the LDA, with Bader's charges by critic2 (12 atoms): 179 s on 16 vCPUs (AMD EPYC).", "a molecule's r²SCAN+rVV10 relaxation in VASP, with steps from PET-MAD, and its single points in the other functionals (2 atoms): 832 s on 16 vCPUs (AMD EPYC)."]}